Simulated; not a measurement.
{"formula": "SrAu2Si2", "space_group": "I4/mmm", "property": "phonon-limited electrical resistivity", "method": {"name": "Harmonic phonons and their coupling to the electrons by linear response in PBEsol, with spin–orbit coupling, and then the Boltzmann equation, whose result our own script scales to the converged plasma energy", "program": "dft", "known_error": "In our tests on 16 heavy metals it gave 0.6 to 1.3 times the measured resistivities, and typically 0.85 times."}, "notes": ["The mesh of phonons stands for a supercell 12 Å wide. The electrons' smearing of 0.4 eV, with which the phonons were calculated, can hide a weak charge-density wave. For the sums over the Fermi surface, the phonons and their coupling were interpolated onto a much denser mesh.", "The resistivity that is given without an axis is the inverse of the conductivity's mean over directions, the mean free path is a mean too, and the plasma energy a root mean square.", "In our tests on 19 superconductors, which were without spin–orbit coupling, λ in PBEsol missed the value inferred from experiment by a factor of 1.4 on average.", "It's in PBEsol since the DFT code's linear response in r²SCAN doesn't take spin–orbit coupling."], "caution": "Some of these results are doubtful; see the notes after them.", "structure": {"cell": {"a": 4.429, "c": 10.126}, "sites": [["Sr", "2a", 0, 0, 0], ["Au", "4d", 0, 0.5, 0.25], ["Si", "4e", 0, 0, 0.3829]], "relaxed_in": "r²SCAN", "starting_structure": "a calculated one from the Materials Project"}, "values": {"resistivity_300K_microohm_cm": 17, "resistivity_by_axis_300K_microohm_cm": {"a": 20, "c": 14}, "resistivity_rise_300K_percent_per_K": 0.36, "resistivity_77K_microohm_cm": 3.2, "resistivity_of_8nm_wire_along_best_of_three_axes_300K_microohm_cm": 29, "current_weighted_mean_free_path_300K_nm": 8.8, "drude_lifetime_300K_fs": 9.5, "electronic_thermal_conductivity_by_wiedemann_franz_300K_W_per_m_K": 42, "plasma_energy_eV": 5.4, "plasma_energy_by_axis_eV": {"a": 5.3, "c": 5.8}, "root_mean_square_fermi_speed_1e6_m_per_s": 0.84, "states_of_both_spins_at_fermi_level_per_eV_per_atom": 0.31, "electron_phonon_coupling_lambda": 0.44, "transport_electron_phonon_coupling": 0.45, "phonon_energy_below_which_half_of_the_transport_coupling_lies_meV": 8.0, "phonon_energy_below_which_half_of_the_resistivity_at_77K_lies_meV": 7.2}, "ground_state": {"method": "r²SCAN", "program": "dft", "energy_above_hull_meV_per_atom": 7, "magnetic_order": "none"}, "notes_on_the_results": {"notes": ["The values aren't for the structure given, but for the one to which it relaxes again in PBEsol without spin–orbit coupling, where its volume is 2.4% smaller.", "In μΩ cm, the resistivity is 1207 times the transport coupling, λ_tr, over the square of the plasma energy in eV, times 0.96 for how fully 300 K excites the phonons, and times 0.98 for the rest: the current favours the states that scatter least, and the bands change within kT of the Fermi level. The rise with temperature and the value at 77 K are by Ziman's formula, which at 77 K lay 10 to 80% above the full Boltzmann equation in our tests.", "The wire is a square one along c, the best of three directions at right angles, whose walls scatter every electron diffusely. Wires in other directions may differ: in our two tests on cubic metals, they gave up to 7% more in NiAl, and about twice as much in ReO₃.", "The mean free path isn't scaled to the converged plasma energy, and its convergence with the mesh for the Fermi surface wasn't checked. With an eighth of the points on the mesh for the Fermi surface, the resistivity comes out 2% lower, and changes by up to 3% along single directions, and the wire's differs by 2%. The full mesh's density of states is within 3% of the converged one. The phonons' own mesh wasn't refined. At q = (0.5, 0, 0.5) in the reciprocal axes of the cell that is given, where a distortion would double the primitive cell, the phonons are merely interpolated, so an instability there could be missed.", "The remaining notes are on the crystal's structure and ground state.", "Learned potentials relaxed some other structures of this formula and put them higher, and DFT didn't calculate them, so one may still be lower."]}, "run_times": {"this_property": ["PBEsol single point, 2 runs (5 atoms): 6 s (5×5×5 k-mesh) and 9 s (972 k-points) on 4 vCPUs (AMD EPYC).", "PBEsol relaxation (5 atoms, 400 k-points, 5 steps): 8 s on 4 vCPUs (AMD EPYC).", "PBEsol+SOC DFPT electron–phonon coupling with its ground state, Boltzmann resistivity and Eliashberg equations (5 atoms, 432 k-points, 16-point q-mesh, 8,192-point fine k- and q-mesh): 97 min on 60 vCPUs (Intel Xeon).", "Together these used 97 vCPU-hours."]}}